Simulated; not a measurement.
{"material": "amorphous Hf₆₇Si₂₇Ti₆ oxide", "nominal_atomic_percent": {"Hf": 22.33, "O": 66.67, "Si": 9.0, "Ti": 2.0}, "how_its_cells_were_made": "The learned potential PET-MAD-S 1.6 cooled 6 melts of about 100 atoms (starting temperature 4300 to 4500 K) at 94 to 99 K/ps, with its pressure corrected to DFT's, to 45% of their starting temperature, and then to 300 K in a few ps. VASP, in r²SCAN+rVV10 without spin, then relaxed each glass's atoms and volume at 0 K. Springs kept the hot anions from pairing. So fast a quench leaves more disorder than a real glass has, and the composition may really crystallise or unmix.", "cell": "Number 3 of 6. One cell's values scatter about the glass's.", "atoms_in_the_cell": {"Hf": 23, "O": 68, "Si": 9, "Ti": 2}, "structure": {"method": "A learned potential's quench, last relaxed in r²SCAN+rVV10 by our DFT code.", "cubic_cell_side_angstrom": 10.954, "positions_angstrom": {"Hf": [[3.51, 2.08, 8.01], [7.27, 1.08, 2.76], [6.5, 8.86, 6.11], [7.54, 2.8, 0.05], [1.26, 10.69, 2.54], [0.32, 7.45, 3.95], [4.41, 0.62, 1.16], [6.48, 5.71, 10.5], [1.27, 8.21, 10.81], [10.15, 1.69, 5.12], [10.33, 4.81, 10.29], [4.29, 0.87, 4.93], [0.6, 1.63, 9.7], [8.17, 3.1, 7.81], [1.79, 9.94, 5.71], [6.5, 10.89, 9.57], [9.24, 10.46, 7.32], [6.44, 4.64, 2.75], [1.97, 6.98, 7.14], [10.07, 2.55, 2.04], [9.74, 10.38, 0.2], [4.03, 7.15, 2.38], [6.56, 8.75, 1.21]], "O": [[0.9, 7.98, 5.88], [6.81, 7.5, 7.55], [0.33, 4.12, 1.64], [2.53, 0.33, 4.27], [7.88, 3.03, 2.15], [8.31, 7.88, 1.65], [2.64, 9.28, 9.89], [8.91, 0.85, 1.5], [9.58, 2.97, 0.01], [2.29, 0.76, 9.22], [4.84, 5.73, 3.75], [1.32, 3.47, 10.31], [0.7, 6.17, 10.92], [9.69, 8.57, 7.64], [6.79, 7.75, 10.22], [4.18, 2.69, 6.0], [8.06, 5.64, 3.02], [4.96, 8.8, 2.48], [5.08, 6.33, 9.2], [5.29, 10.05, 0.15], [10.29, 3.48, 8.55], [2.63, 7.41, 1.03], [10.37, 6.0, 5.0], [5.12, 9.14, 8.62], [6.35, 1.32, 0.68], [8.69, 5.55, 0.5], [7.81, 10.02, 10.89], [3.74, 3.52, 9.39], [3.39, 2.23, 0.67], [6.08, 4.14, 0.79], [0.17, 1.31, 3.33], [0.06, 3.57, 5.95], [2.78, 8.89, 7.26], [9.87, 8.88, 3.71], [9.2, 1.57, 6.94], [0.89, 7.65, 8.79], [7.48, 10.0, 2.88], [2.82, 10.55, 1.52], [7.61, 1.66, 9.31], [1.53, 2.52, 7.72], [10.5, 6.55, 2.26], [8.33, 9.96, 5.52], [0.35, 1.01, 0.65], [2.01, 6.37, 3.21], [8.6, 4.3, 6.21], [9.64, 6.16, 8.97], [3.12, 0.34, 6.76], [7.48, 4.24, 9.46], [4.75, 0.74, 8.87], [10.1, 8.49, 10.26], [7.35, 7.98, 4.51], [6.45, 2.73, 6.95], [5.15, 0.96, 3.04], [0.08, 10.91, 6.01], [6.1, 3.28, 4.26], [9.81, 3.51, 3.92], [10.16, 0.16, 9.26], [7.37, 10.23, 7.89], [0.31, 9.41, 1.26], [4.91, 7.71, 5.53], [8.48, 1.3, 4.26], [5.75, 6.57, 1.37], [1.57, 9.11, 3.8], [1.15, 5.23, 7.76], [3.11, 5.93, 5.91], [5.46, 10.5, 5.57], [3.0, 4.79, 0.91], [5.55, 5.08, 6.14]], "Si": [[9.82, 4.54, 5.18], [4.6, 6.16, 5.37], [5.64, 3.51, 5.81], [5.88, 7.71, 8.82], [0.58, 3.79, 7.49], [8.34, 9.17, 4.05], [2.92, 3.54, 10.8], [10.18, 7.66, 8.85], [8.93, 6.44, 1.87]], "Ti": [[1.43, 5.57, 1.62], [3.43, 10.11, 8.57]]}}, "density": {"method": "The volume that VASP's r²SCAN+rVV10 gave after the learned potential's quench.", "known_error": "It was 4% from the measured density (root mean square) in 45 oxide glasses and dense films.", "g_per_cm3": 7.0}, "thermal_conductivity": {"method": "Calculated by the harmonic theory of Allen and Feldman, in r²SCAN+rVV10 without spin, by our plane-wave PAW DFT code. That relaxed the cell's atoms again at its volume, to 0.003 eV/Å, and found its force constants by perturbation theory, at 500 eV and Γ. They were interpolated to 4×4×4 wavevectors, with the long-ranged forces of the Born charges. A mode's diffusivity sums its couplings to the others by the heat flux, and we gave that sum's delta function a Gaussian's standard deviation of 1.2 meV, which is four spacings of the lower half of the modes. The modes have Bose–Einstein statistics, and the structure is frozen at every temperature. Anharmonicity, the long free paths of sound waves, any electrons' heat and a film's interfaces are left out.", "known_error": "It usually reads low, and it failed its check on films. For about 55 bulk oxide glasses at room temperature, it gave a median 0.8 of the measured value, and 0.65 to 1.1 for eight in ten. About a quarter of those were measured as diffusivities, which we multiplied by our own heat capacities. For 19 oxide and nitride films the median was 0.8 too, but that range was 0.5 to 1.6, and it predicted the changes between one laboratory's films no better than assuming none. In–Zn and In–Ga–Zn oxides read 0.45 to 0.75, and no oxide of Hf or Zr could be checked. Other temperatures are nearly unchecked, and the cold values can be much lower still, as Si₃N₄'s was at 100 K.", "at_300_k_w_per_m_k": 0.667, "along_x_y_and_z_at_300_k_w_per_m_k": [0.601, 0.699, 0.7], "by_temperature_w_per_m_k": {"100 K": 0.343, "150 K": 0.463, "200 K": 0.552, "250 K": 0.618, "300 K": 0.667, "400 K": 0.731, "500 K": 0.769, "600 K": 0.793}}, "dielectric_response": {"method": "Perturbation theory in r²SCAN+rVV10 by our DFT code, on a shifted 2×2×2 mesh, with the ions' part from the harmonic modes at Γ. One soft mode can dominate that part in a cell.", "known_error": "These weren't themselves checked against measurements. In 356 oxide cells both constants were a median 2% above those of a method in VASP, whose static constant erred by about 25% against measured oxides. That one was 1.6 to 1.8 times too high for five of nine films with much La or Zr, and only 0.4 to 0.6 of the four highest measured constants, those of Nb₂O₅, SrTa₂O₆, LaLuO₃ and a bismuth borate.", "electronic_dielectric_constant": 3.72, "static_dielectric_constant": 14.0, "mean_born_charges_e": {"Hf": 4.84, "O": -2.24, "Si": 3.53, "Ti": 4.61}}, "run_times": ["r²SCAN+rVV10 relaxation, perturbation theory with a field and Allen–Feldman sums in our DFT code (102 atoms): 749 s on 16 vCPUs (AMD EPYC)."]}